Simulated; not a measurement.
{"material": "amorphous Ta₅₁Ti₄₉ oxide", "nominal_atomic_percent": {"O": 69.28, "Ta": 15.67, "Ti": 15.05}, "how_its_cells_were_made": "The learned potential PET-MAD-S 1.6 cooled 6 melts of about 102 atoms (starting temperature 3700 to 4200 K) at 81 to 93 K/ps, with its pressure corrected to DFT's, to 45% of their starting temperature, and then to 300 K in a few ps. VASP, in r²SCAN+rVV10 without spin, then relaxed each glass's atoms and volume at 0 K. Springs kept the hot anions from pairing. So fast a quench leaves more disorder than a real glass has, and the composition may really crystallise or unmix.", "cell": "Number 6 of 6. One cell's values scatter about the glass's.", "atoms_in_the_cell": {"O": 72, "Ta": 16, "Ti": 16}, "structure": {"method": "A learned potential's quench, last relaxed in r²SCAN+rVV10 by our DFT code.", "cubic_cell_side_angstrom": 10.902, "positions_angstrom": {"O": [[5.83, 3.37, 3.02], [4.74, 4.45, 9.98], [3.03, 3.86, 5.8], [6.56, 9.42, 6.16], [1.33, 5.87, 4.86], [6.5, 0.75, 4.94], [4.71, 9.6, 8.61], [4.22, 1.71, 5.43], [9.65, 3.79, 2.49], [9.86, 3.77, 10.62], [7.64, 4.98, 8.73], [1.64, 5.69, 7.28], [0.73, 8.02, 6.55], [0.18, 9.09, 1.84], [0.08, 10.65, 7.56], [7.47, 2.03, 1.8], [10.23, 1.85, 8.64], [2.35, 1.53, 8.6], [10.27, 1.9, 5.49], [4.61, 8.37, 3.12], [4.51, 5.78, 1.74], [6.01, 3.44, 5.71], [8.64, 9.52, 1.02], [2.07, 6.01, 0.09], [4.82, 9.8, 0.58], [10.78, 5.62, 9.34], [4.54, 10.86, 3.32], [6.68, 7.58, 8.05], [6.55, 7.58, 1.46], [8.94, 10.69, 5.96], [4.34, 5.4, 4.39], [7.11, 9.37, 10.05], [1.22, 7.03, 2.91], [3.19, 2.63, 3.16], [4.23, 9.88, 5.62], [6.4, 7.67, 4.44], [2.71, 8.42, 0.91], [2.31, 9.46, 3.79], [8.69, 7.18, 10.38], [9.7, 5.91, 4.0], [6.91, 10.13, 2.81], [0.26, 8.06, 10.26], [7.14, 5.55, 3.25], [7.91, 2.29, 6.91], [8.69, 8.09, 3.29], [3.05, 7.62, 5.56], [7.34, 5.59, 6.03], [4.63, 5.79, 7.29], [8.81, 7.8, 5.95], [9.65, 4.51, 6.41], [1.94, 0.74, 5.81], [10.72, 5.89, 1.16], [4.47, 2.49, 7.82], [3.64, 2.17, 0.34], [0.63, 1.53, 2.76], [2.43, 7.87, 8.81], [2.15, 3.96, 9.51], [2.53, 0.21, 1.71], [10.25, 10.46, 10.2], [6.33, 0.59, 7.9], [0.52, 3.71, 4.3], [9.17, 0.52, 3.32], [0.96, 2.08, 10.9], [7.66, 4.78, 0.67], [8.53, 9.77, 8.19], [1.38, 3.99, 1.73], [9.99, 8.03, 8.27], [2.14, 10.31, 9.86], [10.7, 9.17, 4.61], [1.04, 3.07, 7.04], [8.17, 2.9, 4.19], [4.57, 7.33, 10.21]], "Ta": [[0.23, 5.23, 3.1], [7.68, 3.9, 2.33], [9.92, 9.21, 6.62], [0.78, 7.11, 8.41], [9.54, 9.57, 2.72], [0.59, 0.75, 9.48], [4.49, 3.44, 4.28], [3.7, 2.93, 9.6], [3.52, 9.07, 9.91], [0.75, 4.26, 10.84], [1.39, 8.01, 4.63], [8.8, 5.36, 10.14], [3.29, 5.83, 6.03], [6.58, 9.6, 8.0], [1.0, 7.54, 0.95], [2.67, 2.13, 6.8]], "Ti": [[9.12, 9.0, 9.89], [7.99, 3.75, 5.83], [3.64, 9.72, 2.07], [9.65, 1.17, 6.97], [3.25, 0.02, 4.67], [6.7, 9.25, 0.94], [3.98, 5.87, 0.03], [7.34, 0.98, 3.29], [6.48, 5.94, 7.62], [5.99, 1.69, 6.51], [5.73, 9.51, 4.48], [10.24, 2.27, 3.69], [5.6, 6.78, 2.83], [2.14, 1.96, 1.72], [0.49, 4.47, 6.1], [8.1, 6.86, 4.62]]}}, "density": {"method": "The volume that VASP's r²SCAN+rVV10 gave after the learned potential's quench.", "known_error": "It was 4% from the measured density (root mean square) in 45 oxide glasses and dense films.", "g_per_cm3": 6.17}, "thermal_conductivity": {"method": "Calculated by the harmonic theory of Allen and Feldman, in r²SCAN+rVV10 without spin, by our plane-wave PAW DFT code. That relaxed the cell's atoms again at its volume, to 0.003 eV/Å, and found its force constants by perturbation theory, at 500 eV and Γ. They were interpolated to 4×4×4 wavevectors, with the long-ranged forces of the Born charges. A mode's diffusivity sums its couplings to the others by the heat flux, and we gave that sum's delta function a Gaussian's standard deviation of 1.1 meV, which is four spacings of the lower half of the modes. The modes have Bose–Einstein statistics, and the structure is frozen at every temperature. Anharmonicity, the long free paths of sound waves, any electrons' heat and a film's interfaces are left out.", "known_error": "It usually reads low, and it failed its check on films. For about 55 bulk oxide glasses at room temperature, it gave a median 0.8 of the measured value, and 0.65 to 1.1 for eight in ten. About a quarter of those were measured as diffusivities, which we multiplied by our own heat capacities. For 19 oxide and nitride films the median was 0.8 too, but that range was 0.5 to 1.6, and it predicted the changes between one laboratory's films no better than assuming none. In–Zn and In–Ga–Zn oxides read 0.45 to 0.75, and no oxide of Hf or Zr could be checked. Other temperatures are nearly unchecked, and the cold values can be much lower still, as Si₃N₄'s was at 100 K.", "at_300_k_w_per_m_k": 0.816, "along_x_y_and_z_at_300_k_w_per_m_k": [0.808, 0.827, 0.812], "by_temperature_w_per_m_k": {"100 K": 0.38, "150 K": 0.541, "200 K": 0.662, "250 K": 0.751, "300 K": 0.816, "400 K": 0.901, "500 K": 0.95, "600 K": 0.98}}, "dielectric_response": {"method": "Perturbation theory in r²SCAN+rVV10 by our DFT code, on a shifted 2×2×2 mesh, with the ions' part from the harmonic modes at Γ. One soft mode can dominate that part in a cell.", "known_error": "These weren't themselves checked against measurements. In 356 oxide cells both constants were a median 2% above those of a method in VASP, whose static constant erred by about 25% against measured oxides. That one was 1.6 to 1.8 times too high for five of nine films with much La or Zr, and only 0.4 to 0.6 of the four highest measured constants, those of Nb₂O₅, SrTa₂O₆, LaLuO₃ and a bismuth borate.", "electronic_dielectric_constant": 4.91, "static_dielectric_constant": 24.7, "mean_born_charges_e": {"O": -2.55, "Ta": 6.28, "Ti": 5.19}}, "run_times": ["r²SCAN+rVV10 relaxation, perturbation theory with a field and Allen–Feldman sums in our DFT code (104 atoms): 628 s on 16 vCPUs (AMD EPYC)."]}